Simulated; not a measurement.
{"formula": "Ca2ZnAsP", "space_group": "Cmc2_1", "property": "second-order optical susceptibility", "method": {"name": "r²SCAN perturbation theory to third order, for the electrons at low frequency with the ions held", "program": "The DFT code, with our own scripts for the figures over directions", "known_error": "In our tests on CdTe, ZnGeP₂, GaAs and ZnO, whose gaps in r²SCAN are under 1.5 eV, the largest entries were 1.2, 1.2, 1.35 and 3.2 times those measured with infrared light (ZnO's by Zu et al., arXiv:2304.14532), and a smaller entry was far rougher."}, "notes": ["The response has local fields but no excitons, and keeps r²SCAN's own gap, which is about 1.3 eV on its k-mesh, though a mesh can miss the band edges.", "d is half of χ⁽²⁾, in Voigt's notation with x, y and z along a, b and c. Symmetry, and Kleinman's at low frequency, gives the entries that aren't listed, and all change sign in the inverted crystal.", "A powder's d is Kurtz and Perry's root mean square over orientations, which ignores phase matching. The largest d is a size, without its sign.", "The remaining notes are on the crystal's structure and ground state.", "The gap in r²SCAN is typically 20 to 30% too narrow, by our tests."], "structure": {"cell": {"a": 4.141, "b": 15.839, "c": 6.933}, "sites": [["Ca", "4a", 0, 0.0289, 0], ["Ca", "4a", 0, 0.1999, 0.3196], ["Zn", "4a", 0, 0.4071, 0.1498], ["As", "4a", 0, 0.1711, 0.7435], ["P", "4a", 0, 0.4391, 0.7925]], "relaxed_in": "r²SCAN", "starting_structure": "a calculated one from the Open Quantum Materials Database"}, "values": {"powder_d_pm_per_V": 10.2, "largest_d_with_pump_and_harmonic_polarised_alike_pm_per_V": 20.4, "light_polarised_for_that_d": "along c", "d_pm_per_V": {"d33": -20.4, "d32": -6.6, "d31": 2.68}, "refractive_indices_for_light_polarised": {"along a": 3.003, "along b": 2.951, "along c": 2.943}, "miller_ratio_pm_per_V": 0.022}, "ground_state": {"method": "r²SCAN", "program": "dft", "energy_above_hull_meV_per_atom": 5, "magnetic_order": "none"}, "notes_on_the_results": {"notes": ["Miller's ratio is the powder's d over the cube of the mean linear susceptibility. The run bounds its own numerical error at 0.10 pm/V in an entry of d."]}, "run_times": {"this_property": ["r²SCAN DFPT Raman tensors and χ⁽²⁾ with their ground state (10 atoms, 48 k-points, 384-point k-mesh for the density and further k-points of its own for the field's response): 13 min on 16 vCPUs (AMD EPYC)."]}}